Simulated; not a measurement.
{"formula": "Ba3InGaSi2", "space_group": "Imm2", "property": "relaxed structure and formation energy", "method": {"name": "r²SCAN", "program": "dft", "known_error": "On alloys and other crystals with few anions or none in our tests, it missed measured formation enthalpies by 0.05 eV per atom and volumes by 1.5% on average. Its competing phases and elements may have used any of our builds. Put on one zero, their energies agreed within 0.13 meV per atom in nine of ten, but about one magnetic run in fifty ended in another state."}, "notes": ["A learned potential took the relaxation's first steps, and DFT finished it. No distortion of lower symmetry was looked for, except any that an order of spins or orbitals brings, so the crystal may be unstable against one.", "The hull is built from a list of measured and predicted phases of these elements, in the same method. Most of those were relaxed by a learned potential and then loosely by DFT, which in a few left the potential's cell as it was.", "The states at the Fermi level are averaged over about 0.1 eV.", "A label such as Ba1 counts that element's sites, in the structure's order.", "Our list of phases has no other structure of this formula, so none was compared."], "structure": {"cell": {"a": 4.372, "b": 5.124, "c": 20.206}, "sites": [["Ba", "2a", 0, 0, 0], ["Ba", "2a", 0, 0, 0.3689], ["Ba", "2b", 0, 0.5, 0.6789], ["In", "2b", 0, 0.5, 0.2461], ["Ga", "2b", 0, 0.5, 0.1147], ["Si", "2a", 0, 0, 0.5491], ["Si", "2a", 0, 0, 0.8217]], "relaxed_in": "r²SCAN", "before_relaxation": {"source": "a calculated one from the Open Quantum Materials Database", "space_group": "Imm2", "cell": {"a": 4.388, "b": 5.114, "c": 20.374}, "sites": [["Ba", "2a", 0, 0, 0], ["Ba", "2a", 0, 0, 0.3698], ["Ba", "2b", 0, 0.5, 0.6792], ["In", "2b", 0, 0.5, 0.2471], ["Ga", "2b", 0, 0.5, 0.1145], ["Si", "2a", 0, 0, 0.5486], ["Si", "2a", 0, 0, 0.8235]]}}, "values": {"formation_energy_eV_per_atom": -0.532, "energy_above_hull_meV_per_atom": 38, "cohesive_energy_eV_per_atom": 3.49, "band_gap_eV": 0.0, "states_at_fermi_level_per_eV_per_atom": 0.38, "unenhanced_sommerfeld_coefficient_mJ_per_K2_per_mol_of_atoms": 0.9, "density_g_per_cm3": 4.79, "volume_Å3_per_atom": 32.33, "magnetic_order": "none", "dimensions_of_bonding": 3, "is_polar": true, "nearest_neighbours_Å": {"Ga–Si": 2.56, "In–Ga": 2.65, "In–Si": 2.67, "Ba–Ga": 3.46, "Ba–Si": 3.5}, "neighbours": {"Ba1": "2 Ga at 3.46 Å, 5 Si (4 at 3.51 and 1 at 3.60 Å) and 8 Ba (2 at 4.22, 4 at 4.28 and 2 at 4.37 Å)", "Ba2": "5 Si (4 at 3.50 and 1 at 3.64 Å), 2 In at 3.57 Å and 8 Ba (4 at 4.28, 2 at 4.37 and 2 at 4.42 Å)", "Ba3": "4 Ga at 3.61 Å, 4 In at 3.63 Å, 4 Si (2 at 3.67 and 2 at 3.86 Å) and 6 Ba (2 at 4.22, 2 at 4.37 and 2 at 4.42 Å)", "In": "1 Ga at 2.65 Å, 2 Si at 2.67 Å and 6 Ba (2 at 3.57 and 4 at 3.63 Å)", "Ga": "2 Si at 2.56 Å, 1 In at 2.65 Å and 6 Ba (2 at 3.46 and 4 at 3.61 Å)", "Si1": "2 Ga at 2.56 Å (118° apart) and 7 Ba (4 at 3.51, 1 at 3.64 and 2 at 3.67 Å)", "Si2": "2 In at 2.67 Å (110° apart) and 7 Ba (4 at 3.50, 1 at 3.60 and 2 at 3.86 Å)"}, "lowest_mixture_of_other_formulas": [{"formula": "Ba3Ga2Si2", "space_group": "Immm", "share_of_atoms": 0.5, "formation_energy_eV_per_atom": -0.558, "structure_is_by_analogy": true}, {"formula": "BaSi", "space_group": "Cmcm", "share_of_atoms": 0.286, "formation_energy_eV_per_atom": -0.531, "structure_is_from": "the Materials Project"}, {"formula": "BaIn2", "space_group": "Imma", "share_of_atoms": 0.214, "formation_energy_eV_per_atom": -0.655, "structure_is_from": "the Materials Project"}], "energy_above_that_mixture_meV_per_atom": 38}, "notes_on_the_results": {"notes": ["The formation energy is relative to bcc Ba, tetragonal In, α-Ga and diamond Si.", "No moments survive from a start with parallel spins."]}, "run_times": {"relaxation_and_ground_state": ["The learned potential PET-MAD, first guess at the structure, which DFT may not use (7 atoms): 15 s on 4 vCPUs (AMD EPYC).", "r²SCAN single point, 4 runs (7 atoms): from 12 s (160 k-points, light settings) to 25 s (384 k-points) on 4 vCPUs (AMD EPYC), summing to 85 s.", "r²SCAN relaxation (7 atoms, 160 k-points, 5 steps): 13 s on 16 vCPUs (AMD EPYC).", "r²SCAN single point with band energies (7 atoms, 200 k-points, bands at 220 k-points): 14 s on 16 vCPUs (AMD EPYC).", "Together these used 14 vCPU-minutes."]}}